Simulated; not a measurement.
{"formula": "Y3Rh4Ga2", "space_group": "C2/m", "property": "plasma frequency and Fermi velocity", "method": {"name": "r²SCAN", "program": "The DFT code and BoltzTraP2 26.3.1", "known_error": "In our tests on 28 metals, its plasma frequencies missed the measured ones by 13% in the median and were mostly too high, most of all in the magnets Fe and FeSn, at 1.7 and 2.6 times the measured."}, "notes": ["BoltzTraP2 interpolated the bands from 2393 irreducible k-points. The sums over the Fermi surface are at 300 K, without spin–orbit coupling. The plasma frequency is Drude's, unscreened. All electrons are taken to have one mean free path λ, which isn't calculated. Correlations that make electrons heavier are left out."], "structure": {"cell": {"a": 9.921, "b": 4.149, "c": 8.548, "beta": 97.4}, "sites": [["Y", "2a", 0, 0, 0], ["Y", "4i", 0.3789, 0, 0.6189], ["Rh", "4i", 0.0938, 0, 0.6342], ["Rh", "4i", 0.2851, 0, 0.9119], ["Ga", "4i", 0.3168, 0, 0.2182]], "relaxed_in": "r²SCAN", "starting_structure": "a calculated one from the Alexandria database"}, "values": {"plasma_frequency_eV": 3.82, "rms_fermi_velocity_1e5_m_per_s": 4.7, "resistivity_times_mean_free_path_1e-16_ohm_m2": 16.8, "lowest_plasma_frequency_eV": 3.11, "highest_plasma_frequency_eV": 4.7, "resistivity_times_mean_free_path_along_best_axis_1e-16_ohm_m2": 12.2, "resistivity_times_mean_free_path_along_worst_axis_1e-16_ohm_m2": 23.8}, "ground_state": {"method": "r²SCAN", "program": "dft", "energy_above_hull_meV_per_atom": 55, "magnetic_order": "none"}, "notes_on_the_results": {"notes": ["The plasma frequency is 4.70 eV along b, 3.47 at 16° from c and 3.11 at 16° from the normal to the bc plane, with a root mean square of 3.82. On their own k-mesh, these sums have 0.49 states per eV and atom at the Fermi level.", "The resistivity times λ is 12.2 × 10⁻¹⁶ Ω m² along b, 18.4 at 12° from c and 23.8 at 12° from the normal to the bc plane, with a harmonic mean of 16.8."]}, "run_times": {"this_property": ["r²SCAN single point with band energies, 8 runs (9 atoms, 288 k-points): from 9 s (bands at 320 k-points) to 52 s (bands at 1,197 k-points) on 16 vCPUs, summing to 3.7 min.", "BoltzTraP2, band interpolation and Boltzmann transport, 4 runs (9 atoms, 5 bands): from 3 s (128 irreducible k-points) to 24 s (2,393 irreducible k-points) on 4 vCPUs (Intel Xeon), summing to 35 s.", "Together these used 62 vCPU-minutes."]}}